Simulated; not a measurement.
{"formula": "AgMnBr4", "space_group": "C2/m", "property": "one free layer's structure and bands, and the energy to peel it off the crystal", "method": {"name": "r²SCAN+U+rVV10 (U = 1.7 eV on Mn)", "program": "dft", "known_error": "Layers with moments or a Hubbard U are all but untested against measurement, and in our tests of r²SCAN+rVV10 on others its exfoliation energies lay within the wide scatter of measurements for three crystals and 35% under the one measurement for a fourth, and of gapless layers only graphene has been compared, whose work function it put 0.3 eV too low."}, "notes": ["The layer's gap and levels depend on the Hubbard U, and on the program: in our tests on three such layers, two programs' gaps differed by 0.03 to 0.5 eV.", "The layer's values leave out spin–orbit coupling.", "The free layer keeps the order of spins that it has within the crystal, and no other was tried.", "The shortest contact between the crystal's layers is Br–Br.", "The layer was relaxed with about 14 Å of vacuum between its images, keeping its symmetry, and wasn't tested for distortions or unstable vibrations. Its cell is converged to about 0.3% by its stress, with any steps made between relaxations in fixed cells.", "The space group and the ground state are the bulk crystal's, as are the sizes of the errors in the later notes, though their warnings about the method hold for the layer too.", "The remaining notes are on the crystal's structure and ground state.", "r²SCAN+U+rVV10 can choose the wrong magnetic order, or give one to a crystal that really has none."], "caution": "The crystal's structure or ground state is in some doubt; see the notes after the results.", "values": {"exfoliation_energy_meV_per_Å2": 13.8, "exfoliation_energy_meV_per_atom": 61, "layer_band_gap_eV": 0.0, "layer_states_at_fermi_level_per_eV_per_atom": 0.48, "layer_gap_of_one_spin_eV": 3.55, "layer_work_function_eV": 6.7, "layer_magnetic_order": "ferrimagnetic", "layer_net_moment_μB_per_formula_unit": 4.0, "layer_thickness_between_outermost_nuclei_Å": 3.19, "layer_strain_when_freed_percent": {"least": -0.6, "greatest": -0.2}, "layer_spacing_in_the_crystal_Å": 6.07, "shortest_contact_between_layers_Å": 3.71}, "structure": {"free_layer": {"layer_group_in_its_standard_setting": "p2/m11", "cell": {"a": 3.753, "b": 7.022, "gamma": 90.0}, "columns": ["element", "x", "y", "height_Å", "moment_within_its_sphere_μB"], "atoms": [["Ag", 0.0, 0.0, 0.0, -0.27], ["Mn", 0.5, 0.5, 0.0, 4.47], ["Br", 0.0, 0.3692, -1.593, -0.01], ["Br", 0.5, 0.8375, -1.474, -0.19], ["Br", 0.5, 0.1625, 1.474, -0.19], ["Br", 0.0, 0.6308, 1.593, -0.01]], "relaxed_in": "r²SCAN+U+rVV10 (U = 1.7 eV on Mn)"}, "bulk_crystal": {"cell": {"a": 13.664, "b": 3.774, "c": 7.039, "beta": 117.27}, "sites": [["Ag", "2a", 0, 0, 0], ["Mn", "2d", 0, 0.5, 0.5], ["Br", "4i", 0.1294, 0, 0.4842], ["Br", "4i", 0.3789, 0, 0.0548]], "relaxed_in": "r²SCAN+U+rVV10 (U = 1.7 eV on Mn)", "starting_structure": "a calculated one, made by putting other elements into a structure from the Materials Project or the Crystallography Open Database and relaxing it with the learned potential PET-OMat"}}, "ground_state": {"method": "r²SCAN+U+rVV10", "program": "dft", "energy_above_hull_meV_per_atom": 25, "magnetic_order": "ferrimagnetic"}, "notes_on_the_results": {"notes": ["The layer is a half-metal, whose Fermi level lies in the gap of one spin.", "Its electrons with a Hubbard U keep the orbitals that they fill in the crystal.", "The remaining notes are on the crystal's structure and ground state.", "The crystal's relaxation began in space group P2_1/c with 12 atoms in the primitive cell, and ended within 0.03 Å of the higher symmetry of space group C2/m.", "The crystal comes out as a metal with its U, which suits insulators: a U favours moments, and an order of charges or orbitals that would open a gap can be missed."]}, "run_times": {"this_property": ["r²SCAN+U+rVV10 single point, 10 runs (spin-polarised): from 26 s (6 atoms, 120 k-points, cell with vacuum) to 2.6 min (12 atoms, 720 k-points) on 16 vCPUs (Intel Xeon), summing to 15 min.", "r²SCAN+U+rVV10 relaxation in a fixed cell, 4 runs (6 atoms, 120 k-points, spin-polarised, cell with vacuum, 4 steps): 19 to 39 s each on 16 vCPUs, summing to 2.0 min.", "r²SCAN+U+rVV10 single point with band energies, 2 runs (6 atoms, 120 k-points, spin-polarised, cell with vacuum): 74 s (bands at 150 k-points) and 75 s (bands at 22 k-points) on 16 vCPUs (Intel Xeon).", "Together these used 5.1 vCPU-hours."]}}